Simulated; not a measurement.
{"formula": "Mn3B4", "space_group": "Immm", "property": "relaxed structure and ground state", "method": {"name": "r²SCAN+D3", "program": "dft", "in_general": "The crystal is relaxed with density functional theory in a plane-wave PAW code, using r²SCAN+D3, with spin. That is r²SCAN, a meta-GGA functional, with the D3(BJ) correction for dispersion forces. DFT starts from a learned potential's guess (PET-MAD or PET-OMat) where that lies near the starting structure, and from the starting structure too where the guess goes far. A few collinear magnetic orders are tried wherever a moment survives, and the relaxation keeps the starting symmetry unless such an order lowers it. All this is at 0 K, for perfectly ordered crystals, without zero-point energy, spin–orbit coupling or a Hubbard U. D3 adds an attraction between pairs of atoms, whose strength goes by their elements and their numbers of neighbours. It is used with Becke–Johnson damping and without its three-body term. D4 has one, but its pair terms differ too, since they depend on charges and have other fitted numbers. In the binding between layers, chains or molecules, that difference outweighed the triples in about half of 38 crystals that we compared. For some elements the pairs' strength can change abruptly with the number of neighbours, which put steps of up to 75 meV per atom in the energies of their measured crystals as we scaled the cells. Such steps turned up with Cr, Mn, Fe, Co, Ni, Ge, Mo, Tc, Ru, Pd, In, Sn, W, Re, Tl and Pb, though seldom with some of them.", "caveats": ["In our tests, without D3, r²SCAN made most magnetic metals' net moments too large, a few by over half. A weak moment can be several times too large, and even a large one may not be real."]}, "notes": ["In our tests, without D3, r²SCAN made most magnetic metals' net moments too large, a few by over half. A weak moment can be several times too large, and even a large one may not be real.", "The dispersion term of r²SCAN+D3 can change abruptly with an atom's number of neighbours. As we scaled measured crystals' cells, this put steps of up to 75 meV per atom in the energies of some with Mn. We didn't check this crystal or its elements' references for such a step. One could make its cell and energy wrong."], "structure": {"cell": {"a": 2.934, "b": 2.987, "c": 12.832}, "sites": [["Mn", "2a", 0, 0, 0], ["Mn", "4j", 0.5, 0, 0.1874], ["B", "4i", 0, 0, 0.4334], ["B", "4j", 0.5, 0, 0.3584]], "relaxed_in": "r²SCAN+D3", "starting_structure": "a measured one from the Crystallography Open Database", "before_relaxation": {"space_group": "Immm", "cell": {"a": 2.96, "b": 3.032, "c": 12.86}, "sites": [["Mn", "2a", 0, 0, 0], ["Mn", "4j", 0.5, 0, 0.186], ["B", "4i", 0, 0, 0.443], ["B", "4j", 0.5, 0, 0.371]]}}, "values": {"volume_Å3_per_atom": 8.03, "density_g_per_cm3": 6.14, "formation_energy_eV_per_atom": -0.425, "band_gap_eV": 0.0, "magnetic_order": "ferromagnetic", "net_spin_moment_μB_per_formula_unit": 6.96, "largest_atomic_spin_moment_μB": 2.42}, "measured": ["Measured at an unlisted temperature: a = 2.960 Å, b = 3.032 Å and c = 12.860 Å (Acta Chemica Scandinavica, 1950; COD 1511484). The relaxed volume is 2.6% smaller. Only the cell is compared, since that entry's coordinates are uncertain."], "notes_on_the_results": {"notes": ["Relaxed Mn₃B₄: space group Immm, 7 atoms in the primitive cell, 8.03 Å³ per atom, 6.14 g/cm³", "Neighbours: Mn1 has 12 B (8 at 2.26 and 4 at 2.35 Å) and 8 Mn (4 at 2.82, 2 at 2.93 and 2 at 2.99 Å). Mn2 has 7 B (2 at 2.15, 4 at 2.17 and 1 at 2.19 Å) and 10 Mn at 2.64 to 2.99 Å. B1 has 3 B (1 at 1.71 and 2 at 1.75 Å) and 6 Mn (2 at 2.15 and 4 at 2.26 Å). B2 has 2 B at 1.75 Å (113° apart) and 7 Mn (4 at 2.17, 1 at 2.19 and 2 at 2.35 Å).", "DFT ends in this structure both from the starting structure and from a learned potential's guess.", "Formation energy: −0.425 eV per atom, from antiferromagnetic δ-Mn (space group Im-3m, not its usual form) and α-rhombohedral B (space group R-3m).", "Magnetism: ferromagnetic, with a net moment of 6.96 μB per formula unit (μ₀M = 1.444 T). The moments within atomic spheres, whose radii are about 0.4 of each atom's shortest bond and so grow with it, are Mn1 2.42, Mn2 2.31, B1 −0.04, B2 −0.08 μB.", "This is the lowest state found from 19 collinear starts. On the structure relaxed from parallel spins, rougher runs with fewer k-points give the states these energies in meV per Mn, by the share of pairs that are opposed: parallel, 0; none of Mn2–Mn2 at 2.64 Å and half of Mn1–Mn2 at 2.82 Å, +38; none of Mn2–Mn2 at 2.64 Å and all of Mn1–Mn2 at 2.82 Å, +48; all of Mn2–Mn2 at 2.64 Å and all of Mn1–Mn2 at 2.82 Å, +147. With each relaxed and with the full k-points, the best other state lies 33 meV per Mn higher. The list leaves out further states, from +76 up.", "Band gap (r²SCAN+D3): none, so it is a metal. Its electrons could fill whole bands, but these overlap the next by at least 1.81 eV. The density of states at the Fermi level, averaged over about 0.1 eV, is 0.27 per eV per atom. Its spin polarisation is 6%, in favour of the majority spin."]}, "run_times": {"this_calculation": ["r²SCAN+D3 single point, 12 runs: from 5 s (7 atoms, 160 k-points, spin-polarised) to 23 s (14 atoms, 288 k-points, spin-polarised, light settings) on 4 vCPUs (AMD EPYC), summing to 2.1 min.", "r²SCAN+D3 single point, 12 runs (spin-polarised): from 4 s (14 atoms, 288 k-points, light settings) to 24 s (14 atoms, 780 k-points) on 16 vCPUs, summing to 2.1 min.", "r²SCAN+D3 relaxation, 5 runs (spin-polarised): from 6 s (7 atoms, 675 k-points, 6 steps) to 26 s (14 atoms, 324 k-points, 6 steps) on 16 vCPUs (AMD EPYC), summing to 62 s.", "r²SCAN+D3 relaxation (7 atoms, 243 k-points, spin-polarised, 6 steps): 8 s on 4 vCPUs (AMD EPYC).", "r²SCAN+D3 single point (7 atoms, 160 k-points, spin-polarised): 7 s on 4 vCPUs (AMD EPYC).", "r²SCAN+D3 single point with band energies (7 atoms, 1,600 k-points, bands at 623 k-points, spin-polarised): 13 s on 16 vCPUs (AMD EPYC).", "s-dftd3, D3 dispersion energies at several volumes (7 atoms): 1 s on 4 vCPUs (AMD EPYC).", "Together these used 64 vCPU-minutes."]}}